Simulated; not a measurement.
{"formula": "SrBi2Ta2O9", "space_group": "Aea2", "property": "surface energy and band edges", "of": {"face": "(1 1 1)", "terminations": ["2 O, with 2 Sr at 0.26 Å beneath it as cut", "Bi2O4, with O at 0.32 Å beneath it as cut"]}, "method": {"name": "r²SCAN on a slab", "program": "dft"}, "notes": ["The slab's two sides differ, so its energy and stress are their means, and any pair of numbers is in the order of the terminations.", "The slab is bare and stoichiometric. A learned potential (PET-OMat) chose its cut.", "The values leave out spin–orbit coupling."], "caution": "Some of these results are doubtful; see the notes after them.", "structure": {"cell": {"a": 5.554, "b": 25.159, "c": 5.585}, "sites": [["Sr", "4a", 0, 0, 0], ["Bi", "8b", 0.0064, 0.2003, 0.1081], ["Ta", "8b", 0.0004, 0.0833, 0.5016], ["O", "4a", 0, 0, 0.4866], ["O", "8b", 0.0113, 0.158, 0.477], ["O", "8b", 0.2385, 0.424, 0.7305], ["O", "8b", 0.2406, 0.0744, 0.7507], ["O", "8b", 0.2455, 0.2501, 0.8035]], "relaxed_in": "r²SCAN", "starting_structure": "a calculated one from the Alexandria database", "slab": {"atoms": 140, "thickness_A": 19.5, "surface_cell": {"a": 7.88, "b": 12.89, "gamma": 98.8}}}, "values": {"mean_surface_energy_J_per_m2": null, "ionisation_energy_eV": null, "electron_affinity_eV": null}, "ground_state": {"method": "r²SCAN", "program": "dft", "energy_above_hull_meV_per_atom": 5, "magnetic_order": "none"}, "notes_on_the_results": {"notes": ["As cut, the slab has an electric field inside, from a polar cut or from charge that passes between its sides, and it wasn't relaxed. Another termination of this face needn't have one. Such a field tilts a slab's levels, and makes its energy depend on its thickness. So its figures are unreliable, and none is given as a value.", "The cut breaks 8.0 Sr–O (2.66 to 2.78 Å), 6.0 Bi–O (2.16 to 2.56 Å) and 4.0 Ta–O (2.02 Å) bonds per nm², besides 2.0 Bi–O (2.97 Å) contacts, for the two new faces together.", "The remaining notes are on the crystal's structure and ground state.", "The crystal lies 5 meV per atom above another structure of this formula, a measured one (COD 1525918) in space group Cmc2_1.", "Without spin–orbit coupling, a wide gap in r²SCAN of an oxide of Bi is typically within about 10% of the measured edge of absorption."], "on_the_method": {"known_error": "None applies, since it gives no value."}}, "run_times": {"this_property": ["The learned potential PET-OMat, first guess at the structure, which DFT may not use (28 atoms): 11 s on 4 vCPUs (AMD EPYC).", "The learned potential PET-OMat, screening and relaxations of candidate slabs, 5 runs: from 3.0 min (at most 128 atoms, 1 face) to 15 min (at most 128 atoms, 13 faces) on 16 vCPUs (AMD EPYC), summing to 34 min.", "r²SCAN single point, 15 runs: from 14 s (28 atoms, 16 k-points, cell with vacuum) to 17 min (140 atoms, 35 k-points, cell with vacuum) on 16 vCPUs, summing to 48 min.", "r²SCAN single point, 9 runs: from 13 s (28 atoms, 9 k-points, cell with vacuum) to 90 s (28 atoms, 40 k-points) on 4 vCPUs, summing to 3.9 min.", "r²SCAN relaxation in a fixed cell, 8 runs (cell with vacuum): from 19 s (28 atoms, 9 k-points, 6 steps) to 95 s (84 atoms, 6 k-points, 8 steps) on 16 vCPUs, summing to 6.6 min.", "r²SCAN single point with band energies, 4 runs (cell with vacuum): from 1.8 min (56 atoms, 16 k-points, bands at 28 k-points) to 3.6 min (84 atoms, 8 k-points, bands at 22 k-points) on 16 vCPUs (Intel Xeon), summing to 11 min.", "r²SCAN single point with band energies, 2 runs (28 atoms, bands at 1 k-point): 11 s (20 k-points) and 13 s (32 k-points) on 4 vCPUs (AMD EPYC).", "HSE06 single point with band energies (28 atoms, 32 k-points, bands at 1 k-point): 59 s on 16 vCPUs (Intel Xeon).", "HSE06 single point, 4 runs (cell with vacuum): from 39 s (28 atoms, 9 k-points) to 2.2 min (56 atoms, 3 k-points) on 16 vCPUs, summing to 4.5 min.", "Together these used 28 vCPU-hours.", "These runs were for 6 cuts of its faces together."]}}